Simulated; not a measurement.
{"what": "Decomposition of Al(CH3CH(CH2)CH3)2I in the gas", "formula": "AlC8H18I", "abbreviations": {"CH3CH(CH2)CH3": "isobutyl, bound by its CH2"}, "about": "The first step by which one uncharged molecule falls into two, in the gas, which competes with atomic layer deposition. Routes of several steps, chains of radicals, reactions between molecules and those on surfaces weren't searched, and any of them can be far faster. The molecule is a precursor, a co-reactant or a possible by-product of a cycle that deposits a conductor, and may never have been made. Formulas show which atoms are joined, and no multiple bonds.", "method": {"program": "The DFT code, in Gaussian basis sets, with all electrons and scalar relativity (X2C), but for the values that are marked as in plane waves.", "search": "The learned potential OrbMol-v2 searched each species' shapes, conformers and spins. It also ranked the breaking of every bond outside a ring, and the usual eliminations, in which an atom or group moves through a ring of up to six to another that then leaves. It sought the saddles of up to six with low products. DFT followed the loss of each ligand from a metal, and what the potential found likeliest of the rest. Retro-ene steps, those that break two bonds of a ring, and most within one alkyl group weren't searched.", "structures": "The lowest few forms of each low spin, and the saddles, were relaxed in PBE0-D3(BJ), which also gave the harmonic vibrations. That used x2c-TZVPPall on C and H, and the energies' basis on other atoms.", "energies": "Single points on those structures, each with a search for lower electronic states, in x2c-TZVPPall (quadruple zeta from K on) with added diffuse functions, and with no counterpoise correction. Open shells are unrestricted, and so is a singlet where that lowers it. Each species has the spin that is lowest in ωB97M-V, which is the main method, and a saddle has the molecule's. ωB97M(2) is a double hybrid, which can fail badly for a partly filled d shell.", "CCSD(T)": "On restricted Hartree–Fock orbitals, in x2c-TZVPPall, plus MP2's change on going to x2c-QZVPPall with added diffuse functions. Hf to Hg instead have cc-pwCVTZ-PP and cc-pwCVQZ-PP, with core potentials. The valence is correlated, with any shells just under it. It isn't extrapolated to a complete basis.", "plane_waves": "Four functionals that are used on metals' surfaces are shown for comparison, and enter no rate. They are PAW single points on the same structures and spins, with 10 Å or more between periodic images, and cutoffs centred on 510 or 570 eV. RPBE has no dispersion, and optB88-vdW is close kin to rev-vdW-DF2, so their agreement shows little.", "thermal_terms": "An ideal gas of rigid rotors with unscaled harmonic vibrations, in one conformer. The entropy of modes under about 100 cm⁻¹ is damped by Grimme's formula. All the methods share these terms, and the spin–orbit shift.", "charges_and_bond_orders": "Intrinsic charges come from the DFT code's own form of intrinsic atomic orbitals, and bond orders are Wiberg–Mayer indices in similar orbitals.", "rates": "A channel with a saddle has transition-state theory's rate, with no tunnelling. One without is a rough ceiling, as no path was calculated: the equilibrium constant, times the rate at which its products would rejoin at every collision of hard spheres 5 Å across. That ceiling and kT/h cap every channel. A barrier to rejoining, a change of spin or the need to line up can make the real rate lower by powers of ten. Each is then slowed to 100 Pa of N2 by Lindemann and Hinshelwood's formula, with strong collisions and harmonic states. They're forward rates alone, and an error of 10 kJ/mol changes one 8-fold at 300 °C. The shared entropies' error can be tenfold too, and isn't in the spread."}, "check_against_measurements": "A check on 9 measured activation energies (of β-hydride elimination from alkyls of B, Al and Ga, and of the decay of SiH4, Si2H6 and GeH4) missed its marks, as only 5 gave a saddle in PBE0. With ωB97M-V added for such saddles, 9 of the same cases give one, and ωB97M-V is off by a mean of 10 kJ/mol (6.3%), and most on Si2H6, whose saddle lies under its products. Its changes between like molecules are 83% off, and too few are clear for a verdict. On 36 measured main-group bond enthalpies (nearly all to H, halogens or alkyls, and none of them to Ga or In), ωB97M-V is off by a mean of 10 kJ/mol (3.1%), and passes the marks that were set beforehand. Against 5 measured rates of silanes' and aluminium alkyls' eliminations at high pressure, the rates were off by a mean factor of 18.1 in ωB97M-V, 19.8 in PBE0-D3(BJ) and 86.0 in r²SCAN-D4. As free-energy barriers, in ωB97M-V, 8 differences between them of over 0.2 eV (0.68 on average) were 29% off, and 100% had the right sign. So ωB97M-V missed our pass mark (tenfold, with differences under 50% off and 85% right in sign). No transition metal's rate was checked, nor the slowing at low pressure.", "searched": {"starts_of_the_molecule": 52, "channels_ranked_by_the_learned_potential": 17, "saddles_sought": 6, "saddles_that_it_found": 5}, "channels": [{"reaction": "Al(CH3CH(CH2)CH3)2I → AlH(CH3CH(CH2)CH3)I + CH3C(CH2)CH3", "how": "H moves from C to Al through a ring of 4 atoms, and the bond between that Al and C breaks", "products_less_the_molecule": {"enthalpy_at_298_K_kJ_per_mol": {"ωB97M-V": 113.1, "PBE0-D3(BJ)": 121.3, "r²SCAN-D4": 112.0, "ωB97M(2)": 112.6, "CCSD(T)": 109.9}, "agreement": "They agree on its sign, and span 11 kJ/mol, or 10% of ωB97M-V's.", "the_same_in_plane_waves": {"rev-vdW-DF2": 100.0, "r²SCAN+rVV10": 114.1, "optB88-vdW": 99.5, "RPBE": 71.6}, "PBE0-D3(BJ)_entropy_at_298_K_and_1_bar_J_per_mol_K": 183}, "saddle": {"notes": "It's the lowest of 32 tries with the learned potential, refined in PBE0-D3(BJ). Only the potential's own saddle, which lies close by, was followed downhill to both sides. In ωB97M-V's enthalpy it lies below the separate products.", "over_the_molecule": {"enthalpy_at_298_K_kJ_per_mol": {"ωB97M-V": 108.1, "PBE0-D3(BJ)": 100.8, "r²SCAN-D4": 88.5, "ωB97M(2)": 111.7, "CCSD(T)": 112.0}, "agreement": "They agree on its sign, and span 23 kJ/mol, or 22% of ωB97M-V's.", "the_same_in_plane_waves": {"rev-vdW-DF2": 87.5, "r²SCAN+rVV10": 87.6, "optB88-vdW": 87.9, "RPBE": 96.8}, "PBE0-D3(BJ)_entropy_at_298_K_and_1_bar_J_per_mol_K": -12}, "in_PBE0-D3(BJ)": {"imaginary_wavenumber_cm⁻¹": 628, "breaking": [{"bond": "C–H", "length_Å": 1.737, "PBE0_order": 0.26}, {"bond": "Al–C", "length_Å": 2.079, "PBE0_order": 0.49}], "forming": [{"bond": "Al–H", "length_Å": 1.658, "PBE0_order": 0.55}], "atoms_Å": "Al 0.000 0.000 0.000; C 1.779 -0.691 0.459; H 2.228 -0.023 1.202; H 1.658 -1.661 0.959; C 2.717 -0.846 -0.740; H 2.839 0.140 -1.204; C 4.093 -1.329 -0.303; H 4.534 -0.653 0.433; H 4.780 -1.402 -1.150; H 4.023 -2.320 0.157; C 2.130 -1.778 -1.789; H 1.940 -2.768 -1.364; H 2.809 -1.904 -2.635; H 1.183 -1.397 -2.185; C -1.438 -1.436 -0.438; H -1.892 -1.172 -1.386; H -0.966 -2.410 -0.379; C -1.998 -0.895 0.742; H -0.934 0.347 1.326; C -1.889 -1.676 2.016; H -2.026 -1.046 2.893; H -0.933 -2.193 2.092; H -2.679 -2.435 2.005; C -3.156 0.046 0.628; H -3.291 0.636 1.533; H -4.055 -0.557 0.465; H -3.041 0.717 -0.223; I -0.263 1.924 -1.608"}}, "forward_rate_at_300_°C": {"log10_per_s_in_100_Pa_of_N2": {"ωB97M-V": 2.7, "PBE0-D3(BJ)": 3.4, "r²SCAN-D4": 4.5, "ωB97M(2)": 2.4, "CCSD(T)": 2.4}, "in_ωB97M-V": {"at_high_pressure": {"log10_per_s": 2.7, "Arrhenius_energy_kJ_per_mol": 116, "log10_of_the_prefactor_per_s": 13.3}, "log10_of_the_share_of_10_Pa_of_this_reactant_that_this_step_alone_would_split_at_equilibrium": 0.0}}}, {"reaction": "Al(CH3CH(CH2)CH3)2I → Al(CH3CH(CH2)CH3)(CH3)I + CH3CHCH2", "how": "C moves from C to Al through a ring of 4 atoms, and the bond between that Al and C breaks", "products_less_the_molecule": {"enthalpy_at_298_K_kJ_per_mol": {"ωB97M-V": 81.8, "PBE0-D3(BJ)": 91.8, "r²SCAN-D4": 80.1, "ωB97M(2)": 83.5, "CCSD(T)": 79.9}, "agreement": "They agree on its sign, and span 12 kJ/mol, or 15% of ωB97M-V's.", "the_same_in_plane_waves": {"rev-vdW-DF2": 76.0, "r²SCAN+rVV10": 83.1, "optB88-vdW": 74.1, "RPBE": 38.2}, "PBE0-D3(BJ)_entropy_at_298_K_and_1_bar_J_per_mol_K": 202}, "saddle": {"notes": "It's the lowest of 32 tries with the learned potential, refined in PBE0-D3(BJ). Only the potential's own saddle, which lies close by, was followed downhill to both sides.", "over_the_molecule": {"enthalpy_at_298_K_kJ_per_mol": {"ωB97M-V": 147.7, "PBE0-D3(BJ)": 141.6, "r²SCAN-D4": 126.6, "ωB97M(2)": 154.0, "CCSD(T)": 152.2}, "agreement": "They agree on its sign, and span 27 kJ/mol, or 19% of ωB97M-V's.", "the_same_in_plane_waves": {"rev-vdW-DF2": 129.6, "r²SCAN+rVV10": 125.8, "optB88-vdW": 128.8, "RPBE": 135.8}, "spin–orbit_shift_within_those_kJ_per_mol (self-consistent two-component PBE0's)": 0.1, "PBE0-D3(BJ)_entropy_at_298_K_and_1_bar_J_per_mol_K": -10}, "in_PBE0-D3(BJ)": {"imaginary_wavenumber_cm⁻¹": 465, "breaking": [{"bond": "C–C", "length_Å": 2.132, "PBE0_order": 0.44}, {"bond": "Al–C", "length_Å": 2.004, "PBE0_order": 0.52}], "forming": [{"bond": "Al–C", "length_Å": 2.119, "PBE0_order": 0.41}], "atoms_Å": "Al 0.000 0.000 0.000; C 1.537 0.882 0.835; H 1.257 1.175 1.857; H 2.336 0.138 0.945; C 2.062 2.104 0.081; H 2.367 1.777 -0.921; C 0.976 3.156 -0.090; H 0.128 2.771 -0.664; H 1.352 4.037 -0.614; H 0.598 3.483 0.884; C 3.283 2.700 0.769; H 3.024 3.053 1.771; H 3.685 3.549 0.209; H 4.078 1.959 0.873; C -1.861 0.523 0.526; H -1.844 1.251 1.331; H -2.453 0.803 -0.339; C -1.929 -0.861 0.909; H -1.943 -1.083 1.970; C -0.057 -1.878 0.980; H -0.648 -2.785 1.025; H 0.364 -1.662 1.962; H 0.764 -2.111 0.283; C -2.723 -1.788 0.046; H -2.627 -2.833 0.335; H -2.444 -1.682 -1.004; H -3.773 -1.497 0.139; I 0.125 -0.472 -2.486"}}, "forward_rate_at_300_°C": {"log10_per_s_in_100_Pa_of_N2": {"ωB97M-V": -0.7, "PBE0-D3(BJ)": -0.1, "r²SCAN-D4": 1.2, "ωB97M(2)": -1.3, "CCSD(T)": -1.1}, "in_ωB97M-V": {"at_high_pressure": {"log10_per_s": -0.7, "Arrhenius_energy_kJ_per_mol": 156, "log10_of_the_prefactor_per_s": 13.5}, "log10_of_the_share_of_10_Pa_of_this_reactant_that_this_step_alone_would_split_at_equilibrium": 0.0}}}, {"reaction": "Al(CH3CH(CH2)CH3)2I → Al(CH3CH(CH2)CH3)I + CH3CH(CH2)CH3", "how": "a ligand leaves the metal", "products_less_the_molecule": {"enthalpy_at_298_K_kJ_per_mol": {"ωB97M-V": 334.0, "PBE0-D3(BJ)": 307.9, "r²SCAN-D4": 293.5, "ωB97M(2)": 331.0, "CCSD(T)": 325.9}, "agreement": "They agree on its sign, and span 41 kJ/mol, or 12% of ωB97M-V's.", "the_same_in_plane_waves": {"rev-vdW-DF2": 300.0, "r²SCAN+rVV10": 294.6, "optB88-vdW": 300.0, "RPBE": 263.7}, "spin–orbit_shift_within_those_kJ_per_mol (self-consistent two-component PBE0's)": -0.4, "PBE0-D3(BJ)_entropy_at_298_K_and_1_bar_J_per_mol_K": 205}, "ceiling_on_the_forward_rate_at_300_°C": {"log10_per_s_in_100_Pa_of_N2": {"ωB97M-V": -9.6, "PBE0-D3(BJ)": -7.3, "r²SCAN-D4": -5.9, "ωB97M(2)": -9.4, "CCSD(T)": -8.9}, "in_ωB97M-V": {"at_high_pressure": {"log10_per_s": -9.6, "Arrhenius_energy_kJ_per_mol": 337, "log10_of_the_prefactor_per_s": 21.1}, "log10_of_the_share_of_10_Pa_of_this_reactant_that_this_step_alone_would_split_at_equilibrium": -7.7}}}, {"reaction": "Al(CH3CH(CH2)CH3)2I → Al(CH3CH(CH2)CH3)(CH3CHCH2)I + CH3", "how": "a covalent bond breaks", "products_less_the_molecule": {"enthalpy_at_298_K_kJ_per_mol": {"ωB97M-V": 325.0, "PBE0-D3(BJ)": 308.9, "r²SCAN-D4": 282.9, "ωB97M(2)": 332.2, "CCSD(T)": 324.1}, "agreement": "They agree on its sign, and span 49 kJ/mol, or 15% of ωB97M-V's.", "the_same_in_plane_waves": {"rev-vdW-DF2": 304.9, "r²SCAN+rVV10": 284.0, "optB88-vdW": 299.4, "RPBE": 270.9}, "PBE0-D3(BJ)_entropy_at_298_K_and_1_bar_J_per_mol_K": 173}, "ceiling_on_the_forward_rate_at_300_°C": {"log10_per_s_in_100_Pa_of_N2": {"ωB97M-V": -10.3, "PBE0-D3(BJ)": -8.9, "r²SCAN-D4": -6.5, "ωB97M(2)": -11.0, "CCSD(T)": -10.2}, "in_ωB97M-V": {"at_high_pressure": {"log10_per_s": -10.3, "Arrhenius_energy_kJ_per_mol": 328, "log10_of_the_prefactor_per_s": 19.6}, "log10_of_the_share_of_10_Pa_of_this_reactant_that_this_step_alone_would_split_at_equilibrium": -8.1}}}, {"reaction": "Al(CH3CH(CH2)CH3)2I → Al(CH3CH(CH2)CH3)2 + I", "how": "a ligand leaves the metal", "products_less_the_molecule": {"enthalpy_at_298_K_kJ_per_mol": {"ωB97M-V": 367.3, "PBE0-D3(BJ)": 360.1, "r²SCAN-D4": 356.5, "ωB97M(2)": 371.8, "CCSD(T)": 368.3}, "agreement": "They agree on its sign, and span 15 kJ/mol, or 4% of ωB97M-V's.", "the_same_in_plane_waves": {"rev-vdW-DF2": 348.8, "r²SCAN+rVV10": 358.6, "optB88-vdW": 347.7, "RPBE": 327.4}, "spin–orbit_shift_within_those_kJ_per_mol (self-consistent two-component PBE0's)": -32.2, "PBE0-D3(BJ)_entropy_at_298_K_and_1_bar_J_per_mol_K": 132}, "ceiling_on_the_forward_rate_at_300_°C": {"log10_per_s_in_100_Pa_of_N2": {"ωB97M-V": -16.8, "PBE0-D3(BJ)": -16.1, "r²SCAN-D4": -15.8, "ωB97M(2)": -17.2, "CCSD(T)": -16.9}, "in_ωB97M-V": {"at_high_pressure": {"log10_per_s": -16.8, "Arrhenius_energy_kJ_per_mol": 368, "log10_of_the_prefactor_per_s": 16.8}, "log10_of_the_share_of_10_Pa_of_this_reactant_that_this_step_alone_would_split_at_equilibrium": -11.2}}}, {"reaction": "Al(CH3CH(CH2)CH3)2I → AlI + CH3CH(CH3)CH2CH2CH(CH3)CH3", "how": "an elimination", "products_less_the_molecule": {"enthalpy_at_298_K_kJ_per_mol": {"ωB97M-V": 89.9, "PBE0-D3(BJ)": 99.7, "r²SCAN-D4": 112.0, "ωB97M(2)": 88.2, "CCSD(T)": 92.0}, "agreement": "They agree on its sign, and span 24 kJ/mol, or 27% of ωB97M-V's.", "the_same_in_plane_waves": {"rev-vdW-DF2": 77.6, "r²SCAN+rVV10": 112.7, "optB88-vdW": 82.6, "RPBE": 67.0}, "spin–orbit_shift_within_those_kJ_per_mol (self-consistent two-component PBE0's)": -0.4, "PBE0-D3(BJ)_entropy_at_298_K_and_1_bar_J_per_mol_K": 146}, "saddle": "In 24 tries the learned potential found no saddle that joins these, which doesn't show that there is none. It has no rate."}], "these_channels_together": {"conditions": "10 Pa of the vapour in 100 Pa of N2. In ωB97M-V at 300 °C the fastest is Al(CH3CH(CH2)CH3)2I → AlH(CH3CH(CH2)CH3)I + CH3C(CH2)CH3, which has the rate of its saddle. It's for single molecules, with no oligomer counted.", "fastest_of_them_at_300_°C": "the same in every method", "log10_of_the_forward_rate_per_s": {"100 °C": {"ωB97M-V": -2.8, "PBE0-D3(BJ)": -1.8, "r²SCAN-D4": -0.1, "ωB97M(2)": -3.3, "CCSD(T)": -3.4}, "200 °C": {"ωB97M-V": 0.5, "PBE0-D3(BJ)": 1.3, "r²SCAN-D4": 2.7, "ωB97M(2)": 0.1, "CCSD(T)": 0.1}, "300 °C": {"ωB97M-V": 2.7, "PBE0-D3(BJ)": 3.4, "r²SCAN-D4": 4.5, "ωB97M(2)": 2.4, "CCSD(T)": 2.4}, "400 °C": {"ωB97M-V": 4.3, "PBE0-D3(BJ)": 4.9, "r²SCAN-D4": 5.8, "ωB97M(2)": 4.0, "CCSD(T)": 4.0}}, "spread_across_methods_in_powers_of_ten": {"100 °C": 3.3, "200 °C": 2.6, "300 °C": 2.1, "400 °C": 1.8}, "°C_at_which_the_forward_rate_reaches_0.01_per_s": {"ωB97M-V": 120, "PBE0-D3(BJ)": 95, "r²SCAN-D4": 50, "ωB97M(2)": 135, "CCSD(T)": 135}, "°C_at_which_Al(CH3CH(CH2)CH3)2I → AlH(CH3CH(CH2)CH3)I + CH3C(CH2)CH3_alone_would_split_1%_of_10_Pa_of_its_reactant_at_equilibrium": {"ωB97M-V": 60, "PBE0-D3(BJ)": 85, "r²SCAN-D4": 60, "ωB97M(2)": 60, "CCSD(T)": 55}}, "species": [{"species": "Al(CH3CH(CH2)CH3)2I", "spin_in_ωB97M-V": "singlet", "in_PBE0-D3(BJ)": {"ligands": [{"ligand": "CH3CH(CH2)CH3", "count": 2, "distances_Å": {"Al–C": [1.954]}, "summed_bond_order": 0.83, "intrinsic_charge_e": -0.33}, {"ligand": "I", "count": 1, "distances_Å": {"Al–I": [2.506]}, "summed_bond_order": 1.05, "intrinsic_charge_e": -0.25}], "centre's_charge_e": {"intrinsic": 0.91, "Bader": 2.23}, "dipole_moment_D": 2.09, "highest_filled_level_eV": -7.1, "orbital_gap_eV": 6.19, "zero_point_energy_kJ_per_mol": 638.5, "entropy_at_298_K_J_per_mol_K": 516, "atoms_Å": "Al 0.000 0.000 0.000; C 1.612 0.969 0.530; H 1.491 2.018 0.230; H 1.659 0.981 1.628; C 2.920 0.411 -0.034; H 2.854 0.429 -1.128; C 4.115 1.258 0.380; H 3.994 2.294 0.056; H 5.044 0.876 -0.051; H 4.226 1.260 1.468; C 3.114 -1.037 0.392; H 3.130 -1.122 1.482; H 4.051 -1.448 0.011; H 2.308 -1.678 0.016; C -1.572 -0.399 1.091; H -1.343 -0.150 2.135; H -2.397 0.261 0.797; C -2.012 -1.863 0.998; H -2.283 -2.070 -0.044; C -3.233 -2.140 1.865; H -3.564 -3.177 1.770; H -4.067 -1.492 1.588; H -3.004 -1.956 2.919; C -0.864 -2.791 1.370; H -1.159 -3.841 1.323; H -0.513 -2.586 2.385; H -0.012 -2.672 0.690; I -0.095 -0.776 -2.381"}}, {"species": "Al(CH3CH(CH2)CH3)I", "spin_in_ωB97M-V": "doublet", "in_PBE0-D3(BJ)": {"ligands": [{"ligand": "CH3CH(CH2)CH3", "count": 1, "distances_Å": {"Al–C": [1.981]}, "summed_bond_order": 0.86, "intrinsic_charge_e": -0.29}, {"ligand": "I", "count": 1, "distances_Å": {"Al–I": [2.519]}, "summed_bond_order": 1.13, "intrinsic_charge_e": -0.23}], "centre's_charge_e": {"intrinsic": 0.52, "Bader": 1.42}, "atoms_Å": "Al 0.000 0.000 0.000; C 0.787 1.764 0.439; H 0.205 2.548 -0.059; H 1.784 1.779 -0.019; C 0.869 2.033 1.942; H 1.474 1.241 2.398; C 1.549 3.367 2.223; H 1.638 3.546 3.298; H 0.974 4.191 1.791; H 2.552 3.398 1.792; C -0.513 1.987 2.577; H -0.469 2.192 3.648; H -1.174 2.729 2.120; H -0.980 1.002 2.458; I 0.792 -1.930 1.412"}}, {"species": "CH3CH(CH2)CH3", "spin_in_ωB97M-V": "doublet", "in_PBE0-D3(BJ)": {"bond_lengths_Å": {"C–H": [1.08, 1.09, 1.1], "C–C": [1.48, 1.52]}, "atoms_Å": "C 0.000 0.000 0.000; H -0.539 0.512 0.787; H -0.554 -0.681 -0.634; C 1.479 0.079 -0.081; H 1.898 -0.704 0.575; C 1.981 -0.205 -1.493; H 1.623 0.559 -2.188; H 3.072 -0.210 -1.528; H 1.628 -1.175 -1.850; C 1.999 1.418 0.432; H 3.091 1.441 0.431; H 1.659 1.609 1.452; H 1.643 2.235 -0.199"}}, {"species": "Al(CH3CH(CH2)CH3)2", "spin_in_ωB97M-V": "doublet", "in_PBE0-D3(BJ)": {"ligands": [{"ligand": "CH3CH(CH2)CH3", "count": 2, "distances_Å": {"Al–C": [1.987]}, "summed_bond_order": 0.85, "intrinsic_charge_e": -0.34}], "centre's_charge_e": {"intrinsic": 0.68, "Bader": 1.47}, "atoms_Å": "Al 0.000 0.000 0.000; C -1.522 0.877 0.929; H -2.450 0.508 0.472; H -1.537 0.475 1.952; C -1.544 2.407 0.959; H -0.649 2.756 1.487; C -2.757 2.932 1.717; H -2.780 2.548 2.739; H -3.681 2.617 1.224; H -2.758 4.024 1.765; C -1.507 2.980 -0.450; H -2.370 2.636 -1.027; H -1.528 4.072 -0.442; H -0.604 2.674 -0.987; C 1.762 0.878 -0.270; H 1.786 1.211 -1.318; H 2.534 0.098 -0.211; C 2.132 2.033 0.662; H 1.390 2.830 0.537; C 2.097 1.590 2.118; H 2.362 2.405 2.794; H 2.807 0.774 2.287; H 1.104 1.233 2.408; C 3.496 2.616 0.315; H 3.748 3.461 0.961; H 4.276 1.858 0.433; H 3.524 2.961 -0.721"}}, {"species": "I", "spin_in_ωB97M-V": "doublet"}, {"species": "Al(CH3CH(CH2)CH3)(CH3CHCH2)I", "spin_in_ωB97M-V": "doublet", "in_PBE0-D3(BJ)": {"ligands": [{"ligand": "CH3CH(CH2)CH3", "count": 1, "distances_Å": {"Al–C": [1.953]}, "summed_bond_order": 0.83, "intrinsic_charge_e": -0.33}, {"ligand": "CH3CHCH2", "count": 1, "distances_Å": {"Al–C": [2.038, 2.155]}, "summed_bond_order": 1.01, "intrinsic_charge_e": -0.25}, {"ligand": "I", "count": 1, "distances_Å": {"Al–I": [2.501]}, "summed_bond_order": 1.04, "intrinsic_charge_e": -0.25}], "centre's_charge_e": {"intrinsic": 0.83, "Bader": 2.2}, "atoms_Å": "Al 0.000 0.000 0.000; C -0.994 -0.891 1.426; H -0.280 -1.261 2.173; H -1.605 -0.142 1.944; C -1.879 -2.045 0.947; H -2.594 -1.644 0.218; C -2.673 -2.650 2.096; H -3.331 -3.451 1.751; H -3.290 -1.896 2.590; H -1.999 -3.072 2.848; C -1.052 -3.111 0.245; H -1.675 -3.941 -0.098; H -0.294 -3.518 0.921; H -0.535 -2.708 -0.633; C 1.850 0.821 0.235; H 1.953 1.690 -0.407; H 2.102 0.977 1.280; C 2.074 -0.485 -0.329; H 2.199 -0.550 -1.406; C 2.593 -1.623 0.489; H 2.229 -1.579 1.518; H 3.689 -1.587 0.537; H 2.314 -2.591 0.072; I -1.165 0.636 -2.119"}}, {"species": "CH3", "spin_in_ωB97M-V": "doublet", "in_PBE0-D3(BJ)": {"bond_lengths_Å": {"C–H": [1.08]}, "atoms_Å": "C 0.000 0.000 0.000; H 0.208 0.568 0.894; H -0.318 -1.029 0.076; H 0.110 0.460 -0.970"}}, {"species": "AlH(CH3CH(CH2)CH3)I", "spin_in_ωB97M-V": "singlet", "in_PBE0-D3(BJ)": {"ligands": [{"ligand": "CH3CH(CH2)CH3", "count": 1, "distances_Å": {"Al–C": [1.951]}, "summed_bond_order": 0.83, "intrinsic_charge_e": -0.33}, {"ligand": "H", "count": 1, "distances_Å": {"Al–H": [1.58]}, "summed_bond_order": 0.89, "intrinsic_charge_e": -0.22}, {"ligand": "I", "count": 1, "distances_Å": {"Al–I": [2.49]}, "summed_bond_order": 1.09, "intrinsic_charge_e": -0.23}], "centre's_charge_e": {"intrinsic": 0.78, "Bader": 2.21}, "atoms_Å": "Al 0.000 0.000 0.000; C 1.858 0.538 -0.253; H 2.462 -0.358 -0.447; H 2.233 0.953 0.691; C 2.048 1.557 -1.379; H 1.703 1.100 -2.314; C 1.197 2.794 -1.128; H 0.128 2.549 -1.094; H 1.464 3.262 -0.176; H 1.322 3.540 -1.915; C 3.512 1.936 -1.553; H 4.125 1.056 -1.756; H 3.897 2.408 -0.644; H 3.647 2.640 -2.378; H -0.765 -0.123 1.377; I -1.312 -0.581 -2.035"}}, {"species": "CH3C(CH2)CH3", "spin_in_ωB97M-V": "singlet", "in_PBE0-D3(BJ)": {"bond_lengths_Å": {"C–H": [1.08, 1.09], "C–C": [1.33, 1.5]}, "atoms_Å": "C 0.000 0.000 0.000; H -0.482 0.463 -0.853; H 0.556 0.648 0.667; C -0.087 -1.308 0.218; C 0.572 -1.965 1.389; H 1.279 -2.731 1.056; H -0.168 -2.475 2.014; H 1.108 -1.246 2.008; C -0.849 -2.218 -0.691; H -1.301 -1.676 -1.521; H -1.642 -2.738 -0.144; H -0.194 -2.993 -1.101"}}, {"species": "Al(CH3CH(CH2)CH3)(CH3)I", "spin_in_ωB97M-V": "singlet", "in_PBE0-D3(BJ)": {"ligands": [{"ligand": "CH3CH(CH2)CH3", "count": 1, "distances_Å": {"Al–C": [1.954]}, "summed_bond_order": 0.82, "intrinsic_charge_e": -0.33}, {"ligand": "CH3", "count": 1, "distances_Å": {"Al–C": [1.943]}, "summed_bond_order": 0.84, "intrinsic_charge_e": -0.36}, {"ligand": "I", "count": 1, "distances_Å": {"Al–I": [2.501]}, "summed_bond_order": 1.06, "intrinsic_charge_e": -0.25}], "centre's_charge_e": {"intrinsic": 0.94, "Bader": 2.24}, "atoms_Å": "Al 0.000 0.000 0.000; C 0.112 1.918 -0.357; H 0.734 2.087 -1.244; H 0.640 2.400 0.477; C -1.260 2.573 -0.543; H -1.737 2.118 -1.418; C -1.140 4.069 -0.796; H -2.119 4.527 -0.962; H -0.520 4.272 -1.671; H -0.678 4.568 0.061; C -2.149 2.300 0.662; H -2.326 1.226 0.798; H -1.691 2.684 1.578; H -3.131 2.768 0.557; C 0.899 -0.958 1.433; H 0.638 -0.521 2.401; H 1.985 -0.869 1.330; H 0.645 -2.018 1.455; I -1.444 -1.319 -1.559"}}, {"species": "CH3CHCH2", "spin_in_ωB97M-V": "singlet", "in_PBE0-D3(BJ)": {"bond_lengths_Å": {"C–H": [1.08, 1.09], "C–C": [1.32, 1.49]}, "atoms_Å": "C 0.000 0.000 0.000; H 0.525 0.502 0.806; H -0.525 0.626 -0.711; C 0.003 -1.321 -0.107; H -0.538 -1.779 -0.932; C 0.697 -2.253 0.824; H 1.432 -2.864 0.292; H 1.212 -1.713 1.619; H -0.012 -2.948 1.284"}}, {"species": "AlI", "spin_in_ωB97M-V": "singlet", "in_PBE0-D3(BJ)": {"ligands": [{"ligand": "I", "count": 1, "distances_Å": {"Al–I": [2.556]}, "summed_bond_order": 1.24, "intrinsic_charge_e": -0.24}], "centre's_charge_e": {"intrinsic": 0.24, "Bader": 0.77}, "atoms_Å": "Al 0.000 0.000 0.000; I -1.262 1.997 -0.976"}}, {"species": "CH3CH(CH3)CH2CH2CH(CH3)CH3", "spin_in_ωB97M-V": "singlet", "in_PBE0-D3(BJ)": {"bond_lengths_Å": {"C–H": [1.09, 1.1], "C–C": [1.52, 1.53]}, "atoms_Å": "C 0.000 0.000 0.000; H -0.055 -0.863 0.671; H 0.755 -0.214 -0.757; H -0.963 0.086 -0.508; C 0.318 1.265 0.784; H 0.407 2.093 0.069; C -0.813 1.594 1.746; H -0.942 0.790 2.478; H -1.762 1.716 1.219; H -0.613 2.515 2.297; C 1.642 1.159 1.534; H 1.781 2.072 2.126; H 1.565 0.339 2.257; C 2.859 0.962 0.646; H 2.825 -0.025 0.172; H 2.822 1.692 -0.171; C 4.199 1.105 1.363; H 4.222 2.099 1.827; C 5.345 1.024 0.366; H 6.311 1.167 0.857; H 5.364 0.044 -0.120; H 5.248 1.780 -0.415; C 4.374 0.068 2.462; H 4.313 -0.944 2.049; H 3.611 0.158 3.237; H 5.349 0.170 2.944"}}], "relaxed_again_in_plane_waves": {"method": "From the same search, relaxed in rev-vdW-DF2 with the spin held, and with vibrations by finite differences. Its entropy is harmonic, at 1 bar, with softer modes raised to 50 cm⁻¹.", "species": [{"species": "Al(CH3CH(CH2)CH3)2I", "in_rev-vdW-DF2": {"spin": "singlet", "entropy_at_298_K_J_per_mol_K": 540, "wavenumbers_cm⁻¹_(imaginary_as_negative)": "14 23 47 55 57 69 160 172 203 229 235 239 263 267 335 344 378 381 410 414 612 620 659 685 801 804 898 899 929 932 937 938 985 998 1045 1056 1143 1146 1157 1159 1184 1188 1306 1308 1310 1312 1348 1349 1366 1367 1385 1388 1427 1431 1441 1442 1449 1451 1454 1456 2890 2894 2907 2907 2909 2914 2928 2929 2932 2939 2967 2972 2991 2991 3000 3001 3003 3005"}}]}, "run_times": ["search over shapes, conformers and spins, with the learned potential OrbMol-v2, 3 runs (26 to 28 atoms): 85 to 169 s each on 16 vCPUs (AMD EPYC, Intel Xeon).", "rev-vdW-DF2 relaxations and vibrations in plane waves, in the DFT code (28 atoms): 2,156 s on 16 vCPUs (AMD EPYC).", "single points in four functionals in plane waves, in the DFT code, 7 runs (19 to 28 atoms): 96 to 176 s each on 16 vCPUs (AMD EPYC).", "PBE0-D3(BJ) relaxations and vibrations, in the DFT code (28 atoms): 222 s on 16 vCPUs (AMD EPYC).", "single points in four functionals, with PBE0's charges and bond orders, in the DFT code, 3 runs (28 atoms): 96 to 169 s each on 16 vCPUs (AMD EPYC).", "survey of the ways to fall apart, with the learned potential OrbMol-v2 (28 atoms): 94 s on 16 vCPUs (AMD EPYC).", "PBE0 single points without and with spin–orbit coupling, in the DFT code, 7 runs (19 to 28 atoms): 17 to 299 s each on 8 vCPUs (AMD EPYC).", "CCSD(T) in a triple-zeta basis, and MP2 in a quadruple-zeta one, in the DFT code, 4 runs (24 to 28 atoms): 35 to 47 s each on one H200.", "search over shapes, conformers and spins, with the learned potential OrbMol-v2, 9 runs (2 to 24 atoms): 15 to 118 s each on 4 vCPUs (AMD EPYC, Intel Xeon).", "PBE0-D3(BJ) relaxations and vibrations, in the DFT code, 6 runs (15 to 27 atoms): 87 to 911 s each on 8 vCPUs (AMD EPYC).", "single points in four functionals, with PBE0's charges and bond orders, in the DFT code, 6 runs (15 to 27 atoms): 68 to 200 s each on 8 vCPUs (AMD EPYC).", "PBE0 single points without and with spin–orbit coupling, in the DFT code, 8 runs (1 to 16 atoms): 3 to 88 s each on 4 vCPUs (AMD EPYC).", "CCSD(T) in a triple-zeta basis, and MP2 in a quadruple-zeta one, in the DFT code, 3 runs (15 to 19 atoms): 154 to 892 s each on 16 vCPUs (AMD EPYC).", "single points in four functionals in plane waves, in the DFT code, 9 runs (1 to 24 atoms): 65 to 321 s each on 8 vCPUs (AMD EPYC).", "PBE0-D3(BJ) relaxations and vibrations, in the DFT code, 6 runs (1 to 13 atoms): 8 to 33 s each on 4 vCPUs (AMD EPYC).", "single points in four functionals, with PBE0's charges and bond orders, in the DFT code, 6 runs (1 to 13 atoms): 8 to 28 s each on 4 vCPUs (AMD EPYC).", "CCSD(T) in a triple-zeta basis, and MP2 in a quadruple-zeta one, in the DFT code, 3 runs (9 to 13 atoms): 7 to 86 s each on 8 vCPUs (AMD EPYC).", "CCSD(T) in a triple-zeta basis, and MP2 in a quadruple-zeta one, in the DFT code (27 atoms): 54 s on one H100.", "single points in four functionals in plane waves, in the DFT code, in which at least one calculation stopped for want of memory, 3 runs (19 to 27 atoms): 64 to 104 s each on 8 vCPUs (AMD EPYC).", "CCSD(T) in a triple-zeta basis, and MP2 in a quadruple-zeta one, in the DFT code, 3 runs (1 to 4 atoms): 4 to 6 s each on 4 vCPUs (AMD EPYC).", "search for a saddle point, with the learned potential OrbMol-v2, 6 runs (28 atoms): 308 to 1,153 s each on 16 vCPUs (AMD EPYC, Intel Xeon).", "PBE0-D3(BJ) saddle search and vibrations, in the DFT code, 2 runs (28 atoms): 133 to 186 s each on 16 vCPUs (AMD EPYC).", "CCSD(T) in a triple-zeta basis, and MP2 in a quadruple-zeta one, in the DFT code (26 atoms): 231 s on 32 vCPUs (AMD EPYC)."]}